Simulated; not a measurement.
{"formula": "SrAg2GeSeS3", "space_group": "P1", "property": "electronic permittivity and Born charges", "method": {"name": "HSE06 perturbation theory, with the ions held, on the structure from r²SCAN", "program": "dft", "known_error": "In our tests of HSE06 on 19 crystals without moments, the electronic permittivity was typically 2% from the measured one, and at worst 35% too low."}, "notes": ["The indices and the reflectance, at normal incidence, hold well below the gap and above the vibrations, and the polarisability is by Clausius and Mossotti's relation. A single permittivity is a mean over directions, and the single index and the reflectance follow from the mean electronic permittivity. The principal indices are listed lowest first, and the birefringence is their spread.", "Tensors have x along a and y in the plane of a and b, and a Born tensor is that of the atom at its site's listed position, with a row for each direction of the field. An element's sites are numbered in the structure's order.", "The structure's stability wasn't tested in HSE06.", "The remaining notes are on the crystal's structure and ground state.", "r²SCAN puts Cu's and Ag's filled d levels too high, so such a compound's gap is typically 0.6 to 1.1 eV too narrow, and can close."], "caution": "Some of these results are doubtful; see the notes after them.", "values": {"electronic_permittivity": 5.91, "refractive_index": 2.43, "principal_refractive_indices": [2.301, 2.455, 2.53], "birefringence": 0.228, "reflectance_below_the_gap": 0.174, "electronic_polarisability_Å3_per_formula_unit": 27.7, "electronic_permittivity_tensor": [[5.78, -0.43, 0.18], [-0.43, 5.69, -0.07], [0.18, -0.07, 6.25]], "born_charges_e": [{"site": "Ag1", "mean": 1.06, "tensor": [[0.96, -0.27, -0.1], [-0.33, 0.76, 0.08], [0.01, -0.03, 1.47]]}, {"site": "Ag2", "mean": 1.14, "tensor": [[1.14, -0.41, 0.06], [-0.37, 1.07, -0.06], [-0.05, -0.01, 1.22]]}, {"site": "Sr", "mean": 2.73, "tensor": [[2.72, 0.21, -0.18], [0.22, 2.84, 0.07], [-0.16, 0.07, 2.64]]}, {"site": "Ge", "mean": 2.8, "tensor": [[2.77, 0.18, 0.21], [0.16, 2.84, -0.13], [0.21, -0.12, 2.78]]}, {"site": "Se", "mean": -1.76, "tensor": [[-1.36, -0.09, -0.15], [-0.03, -1.73, -0.02], [-0.02, -0.14, -2.2]]}, {"site": "S1", "mean": -2.01, "tensor": [[-2.5, 0.19, 0.19], [0.22, -1.81, 0.04], [-0.05, 0.14, -1.73]]}, {"site": "S2", "mean": -2.01, "tensor": [[-1.92, 0.37, -0.13], [0.33, -2.41, -0.25], [-0.19, -0.1, -1.69]]}, {"site": "S3", "mean": -1.95, "tensor": [[-1.82, -0.16, 0.09], [-0.2, -1.55, 0.26], [0.25, 0.2, -2.49]]}]}, "structure": {"cell": {"a": 6.221, "b": 6.255, "c": 6.255, "alpha": 111.7, "beta": 113.12, "gamma": 103.1}, "sites": [["Ag", "1a", 0, 0, 0], ["Ag", "1a", 0.4048, 0.375, -0.0014], ["Sr", "1a", 0.205, 0.6921, 0.4932], ["Ge", "1a", 0.718, 0.2068, 0.5087], ["Se", "1a", 0.354, 0.8391, 0.1128], ["S", "1a", 0.0684, 0.1817, 0.5084], ["S", "1a", 0.6867, 0.5501, 0.4977], ["S", "1a", 0.7314, 0.22, 0.8741]], "relaxed_in": "r²SCAN", "starting_structure": "a calculated one from the Open Quantum Materials Database"}, "ground_state": {"method": "r²SCAN", "program": "dft", "energy_above_hull_meV_per_atom": 5, "magnetic_order": "none"}, "notes_on_the_results": {"notes": ["Where the gap without exact exchange is narrow or closed, as it is here, HSE06's electronic permittivity can be far off."]}, "run_times": {"this_property": ["HSE06 single point (8 atoms, 4×4×4 k-mesh): 22 s on 16 vCPUs (AMD EPYC).", "HSE06 DFPT permittivity and Born charges with their ground state (8 atoms, 4×4×4 k-mesh, 4×4×4 k-mesh for the field's response in a reduced basis, 8×8×8 k-mesh for the sum of the electric susceptibility, 2×2×2 k-mesh for the exact exchange in that response): 22 min on 32 vCPUs (Intel Xeon).", "Together these used 12 vCPU-hours."]}}